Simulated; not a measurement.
{"series": "On the (111) face of a fluorite difluoride, TiCl₄ hands one Cl to a metal atom, and leaves with one of the surface's halogen atoms", "what_changes": "the compound", "about": "These values are gathered from the members' own records, and the series may have further members that aren't given here. A pair of members is compared in the methods that have both. The methods disagree on it if two put it in opposite orders, each by more than any stated margin, and it's otherwise too close to tell if one is within that margin. Signs are counted likewise. A percentage is null where the mean size is within the margin. Agreement between methods doesn't show that they're right.", "quantities": [{"quantity": "the barrier from the lowest earlier minimum on the surface to the saddle, in eV", "methods_and_checks": ["A model of a step in thermal atomic layer etching. Materials and reagents are varied systematically, so this pair needn't be a known or workable etch. A star marks what is bound to the surface. Each gas is the one written molecule, though some would condense or form dimers, as those of Al and Ga do strongly. Plane-wave PAW DFT on slabs in the DFT code, with no zero-point terms. A learned potential proposed the structures, r²SCAN+rVV10 converged them, and any other method is a single point on those. This sort missed our check against the temperatures at which chlorosilanes begin to exchange Cl for F on fluoride powders, which tests only an order. Over 14 cases, the path's highest point over the free reagent in r²SCAN+rVV10 put 16 of 22 like pairs (73%) in the measured order, where the mark was 75% and chance gives 50%. No other reagent or sort of surface was tested. Si(CH₃)₄, which doesn't react, lay above SiCl₄ on 5 of the 5 fluorides that have both values, where the mark was 5 of 6. No single step's measured barrier was found. RPBE has no dispersion term, so can put a state that dispersion binds, as it does a large adsorbed molecule, far too high. The methods' agreement is therefore also counted without it. A search with twice the effort and another seed led DFT to a highest saddle or a product over 0.1 eV lower in 8 of 28 repeated cases (by up to 1.19 eV), and to another sort of outcome in 3. On bare oxides alone, it found a lower one in 4 of 7. "], "members": [{"member": "CaF₂", "note": "F* + TiCl₄ → Cl* + TiFCl₃. Ti goes to a bridging F of the same Ca atom. The Ti–F bond is already made at the path's start, and its forming may have a barrier. In r²SCAN+rVV10 this path's own products lie 0.2 eV above the saddle. Its own record lists a doubt. Its saddle is very loose, or another motion's. ", "r²SCAN+rVV10": 0.5, "HSE06-D3(BJ)": 0.45, "rev-vdW-DF2": 0.48, "RPBE": 0.38, "ωB97M-V": 0.51}, {"member": "CdF₂", "note": "F* + TiCl₄ → Cl* + TiFCl₃. Ti goes to a bridging F of the same Cd atom. The Ti–F bond is already made at the path's start, and its forming may have a barrier. In r²SCAN+rVV10 this path's own products lie 0.1 eV above the saddle. No path was converged up to one of its minima, so a higher saddle may lie there. Its own record lists a doubt.", "r²SCAN+rVV10": 0.56, "HSE06-D3(BJ)": 0.64, "rev-vdW-DF2": 0.5, "RPBE": 0.42, "ωB97M-V": 0.53}], "agreement": {"margin": 0.03, "all methods but RPBE": {"on_each_member's_sign": {"agree": 2, "disagree": 0}, "on_each_pair's_order": {"agree": 0, "disagree": 0, "too_close_to_tell": 1}}, "all methods": {"on_each_member's_sign": {"agree": 2, "disagree": 0}, "on_each_pair's_order": {"agree": 0, "disagree": 0, "too_close_to_tell": 1}}, "HSE06-D3(BJ) against r²SCAN+rVV10": {"on_each_member's_sign": {"agree": 2, "disagree": 0}, "on_each_pair's_order": {"agree": 1, "disagree": 0}, "mean_difference": 0.015, "mean_absolute_difference_as_percent_of_the_mean_size": 12.3, "mean_absolute_difference_in_changes_between_members_as_percent_of_their_mean_size": 216.7}, "rev-vdW-DF2 against r²SCAN+rVV10": {"on_each_member's_sign": {"agree": 2, "disagree": 0}, "on_each_pair's_order": {"agree": 0, "disagree": 0, "too_close_to_tell": 1}, "mean_difference": -0.04, "mean_absolute_difference_as_percent_of_the_mean_size": 7.5, "mean_absolute_difference_in_changes_between_members_as_percent_of_their_mean_size": 66.7}, "ωB97M-V against r²SCAN+rVV10": {"on_each_member's_sign": {"agree": 2, "disagree": 0}, "on_each_pair's_order": {"agree": 0, "disagree": 0, "too_close_to_tell": 1}, "mean_difference": -0.01, "mean_absolute_difference_as_percent_of_the_mean_size": 3.8, "mean_absolute_difference_in_changes_between_members_as_percent_of_their_mean_size": 66.7}, "RPBE against r²SCAN+rVV10": {"on_each_member's_sign": {"agree": 2, "disagree": 0}, "on_each_pair's_order": {"agree": 1, "disagree": 0}, "mean_difference": -0.13, "mean_absolute_difference_as_percent_of_the_mean_size": 24.5, "mean_absolute_difference_in_changes_between_members_as_percent_of_their_mean_size": 33.3}}}, {"quantity": "the largest rise on the whole way from the reactants to the products, any desorption included, in eV", "methods_and_checks": ["A model of a step in thermal atomic layer etching. Materials and reagents are varied systematically, so this pair needn't be a known or workable etch. A star marks what is bound to the surface. Each gas is the one written molecule, though some would condense or form dimers, as those of Al and Ga do strongly. Plane-wave PAW DFT on slabs in the DFT code, with no zero-point terms. A learned potential proposed the structures, r²SCAN+rVV10 converged them, and any other method is a single point on those. This sort missed our check against the temperatures at which chlorosilanes begin to exchange Cl for F on fluoride powders, which tests only an order. Over 14 cases, the path's highest point over the free reagent in r²SCAN+rVV10 put 16 of 22 like pairs (73%) in the measured order, where the mark was 75% and chance gives 50%. No other reagent or sort of surface was tested. Si(CH₃)₄, which doesn't react, lay above SiCl₄ on 5 of the 5 fluorides that have both values, where the mark was 5 of 6. No single step's measured barrier was found. RPBE has no dispersion term, so can put a state that dispersion binds, as it does a large adsorbed molecule, far too high. The methods' agreement is therefore also counted without it. A search with twice the effort and another seed led DFT to a highest saddle or a product over 0.1 eV lower in 8 of 28 repeated cases (by up to 1.19 eV), and to another sort of outcome in 3. On bare oxides alone, it found a lower one in 4 of 7. "], "members": [{"member": "CaF₂", "note": "F* + TiCl₄ → Cl* + TiFCl₃. Ti goes to a bridging F of the same Ca atom. The Ti–F bond is already made at the path's start, and its forming may have a barrier. In r²SCAN+rVV10 this path's own products lie 0.2 eV above the saddle. In r²SCAN+rVV10 it is the leaving molecule's desorption (with any later settling of the surface), after the exchange, from the most strongly bound state that a separate search found, into which no path was calculated. Along the path alone it's 1.14 eV. Its own record lists a doubt.", "r²SCAN+rVV10": 1.28, "HSE06-D3(BJ)": 1.37, "rev-vdW-DF2": 0.94, "RPBE": 0.53, "ωB97M-V": 1.19}, {"member": "CdF₂", "note": "F* + TiCl₄ → Cl* + TiFCl₃. Ti goes to a bridging F of the same Cd atom. The Ti–F bond is already made at the path's start, and its forming may have a barrier. In r²SCAN+rVV10 this path's own products lie 0.1 eV above the saddle. No path was converged up to one of its minima, so a higher saddle may lie there. In r²SCAN+rVV10 it is the leaving molecule's desorption (with any later settling of the surface), after the exchange, from the most strongly bound state that a separate search found, into which no path was calculated. Along the path alone it's 1.22 eV. Its own record lists a doubt. ", "HSE06-D3(BJ)": 1.34, "rev-vdW-DF2": 0.96, "RPBE": 0.56, "ωB97M-V": 1.29}]}, {"quantity": "the saddle's energy from the gas, in eV", "methods_and_checks": ["A model of a step in thermal atomic layer etching. Materials and reagents are varied systematically, so this pair needn't be a known or workable etch. A star marks what is bound to the surface. Each gas is the one written molecule, though some would condense or form dimers, as those of Al and Ga do strongly. Plane-wave PAW DFT on slabs in the DFT code, with no zero-point terms. A learned potential proposed the structures, r²SCAN+rVV10 converged them, and any other method is a single point on those. This sort missed our check against the temperatures at which chlorosilanes begin to exchange Cl for F on fluoride powders, which tests only an order. Over 14 cases, the path's highest point over the free reagent in r²SCAN+rVV10 put 16 of 22 like pairs (73%) in the measured order, where the mark was 75% and chance gives 50%. No other reagent or sort of surface was tested. Si(CH₃)₄, which doesn't react, lay above SiCl₄ on 5 of the 5 fluorides that have both values, where the mark was 5 of 6. No single step's measured barrier was found. RPBE has no dispersion term, so can put a state that dispersion binds, as it does a large adsorbed molecule, far too high. The methods' agreement is therefore also counted without it. A search with twice the effort and another seed led DFT to a highest saddle or a product over 0.1 eV lower in 8 of 28 repeated cases (by up to 1.19 eV), and to another sort of outcome in 3. On bare oxides alone, it found a lower one in 4 of 7. "], "members": [{"member": "CaF₂", "note": "F* + TiCl₄ → Cl* + TiFCl₃. Ti goes to a bridging F of the same Ca atom. The Ti–F bond is already made at the path's start, and its forming may have a barrier. In r²SCAN+rVV10 this path's own products lie 0.2 eV above the saddle. Its own record lists a doubt. Its saddle is very loose, or another motion's. ", "r²SCAN+rVV10": -0.65, "HSE06-D3(BJ)": -0.85, "rev-vdW-DF2": -0.36, "RPBE": 0.53, "ωB97M-V": -0.57}, {"member": "CdF₂", "note": "F* + TiCl₄ → Cl* + TiFCl₃. Ti goes to a bridging F of the same Cd atom. The Ti–F bond is already made at the path's start, and its forming may have a barrier. In r²SCAN+rVV10 this path's own products lie 0.1 eV above the saddle. No path was converged up to one of its minima, so a higher saddle may lie there. Its own record lists a doubt.", "r²SCAN+rVV10": -1.11, "HSE06-D3(BJ)": -1.11, "rev-vdW-DF2": -0.71, "RPBE": 0.56, "ωB97M-V": -1.02}], "agreement": {"margin": 0.03, "all methods but RPBE": {"on_each_member's_sign": {"agree": 2, "disagree": 0}, "on_each_pair's_order": {"agree": 1, "disagree": 0}}, "all methods": {"on_each_member's_sign": {"agree": 0, "disagree": 2}, "on_each_pair's_order": {"agree": 0, "disagree": 0, "too_close_to_tell": 1}}, "HSE06-D3(BJ) against r²SCAN+rVV10": {"on_each_member's_sign": {"agree": 2, "disagree": 0}, "on_each_pair's_order": {"agree": 1, "disagree": 0}, "mean_difference": -0.1, "mean_absolute_difference_as_percent_of_the_mean_size": 11.4, "mean_absolute_difference_in_changes_between_members_as_percent_of_their_mean_size": 43.5}, "rev-vdW-DF2 against r²SCAN+rVV10": {"on_each_member's_sign": {"agree": 2, "disagree": 0}, "on_each_pair's_order": {"agree": 1, "disagree": 0}, "mean_difference": 0.345, "mean_absolute_difference_as_percent_of_the_mean_size": 39.2, "mean_absolute_difference_in_changes_between_members_as_percent_of_their_mean_size": 23.9}, "ωB97M-V against r²SCAN+rVV10": {"on_each_member's_sign": {"agree": 2, "disagree": 0}, "on_each_pair's_order": {"agree": 1, "disagree": 0}, "mean_difference": 0.085, "mean_absolute_difference_as_percent_of_the_mean_size": 9.7, "mean_absolute_difference_in_changes_between_members_as_percent_of_their_mean_size": 2.2}, "RPBE against r²SCAN+rVV10": {"on_each_member's_sign": {"agree": 0, "disagree": 2}, "on_each_pair's_order": {"agree": 0, "disagree": 0, "too_close_to_tell": 1}, "mean_difference": 1.43, "mean_absolute_difference_as_percent_of_the_mean_size": 161.9, "mean_absolute_difference_in_changes_between_members_as_percent_of_their_mean_size": 106.5}}}, {"quantity": "the adsorption energy, in eV", "methods_and_checks": ["A model of a step in thermal atomic layer etching. Materials and reagents are varied systematically, so this pair needn't be a known or workable etch. A star marks what is bound to the surface. Each gas is the one written molecule, though some would condense or form dimers, as those of Al and Ga do strongly. Plane-wave PAW DFT on slabs in the DFT code, with no zero-point terms. A learned potential proposed the structures, r²SCAN+rVV10 converged them, and any other method is a single point on those. This sort missed our check against the temperatures at which chlorosilanes begin to exchange Cl for F on fluoride powders, which tests only an order. Over 14 cases, the path's highest point over the free reagent in r²SCAN+rVV10 put 16 of 22 like pairs (73%) in the measured order, where the mark was 75% and chance gives 50%. No other reagent or sort of surface was tested. Si(CH₃)₄, which doesn't react, lay above SiCl₄ on 5 of the 5 fluorides that have both values, where the mark was 5 of 6. No single step's measured barrier was found. RPBE has no dispersion term, so can put a state that dispersion binds, as it does a large adsorbed molecule, far too high. The methods' agreement is therefore also counted without it. A search with twice the effort and another seed led DFT to a highest saddle or a product over 0.1 eV lower in 8 of 28 repeated cases (by up to 1.19 eV), and to another sort of outcome in 3. On bare oxides alone, it found a lower one in 4 of 7. "], "members": [{"member": "CaF₂", "note": "F* + TiCl₄ → Cl* + TiFCl₃. The gas is bound as an adduct, by its Ti to the surface's F. Its own record lists a doubt.", "r²SCAN+rVV10": -1.15, "HSE06-D3(BJ)": -1.3, "rev-vdW-DF2": -0.84, "RPBE": 0.15, "ωB97M-V": -1.08}, {"member": "CdF₂", "note": "F* + TiCl₄ → Cl* + TiFCl₃. The gas is bound as an adduct, by its Ti to the surface's F. Its own record lists a doubt.", "r²SCAN+rVV10": -1.67, "HSE06-D3(BJ)": -1.75, "rev-vdW-DF2": -1.21, "RPBE": 0.14, "ωB97M-V": -1.55}], "agreement": {"margin": 0.03, "all methods but RPBE": {"on_each_member's_sign": {"agree": 2, "disagree": 0}, "on_each_pair's_order": {"agree": 1, "disagree": 0}}, "all methods": {"on_each_member's_sign": {"agree": 0, "disagree": 2}, "on_each_pair's_order": {"agree": 0, "disagree": 0, "too_close_to_tell": 1}}, "HSE06-D3(BJ) against r²SCAN+rVV10": {"on_each_member's_sign": {"agree": 2, "disagree": 0}, "on_each_pair's_order": {"agree": 1, "disagree": 0}, "mean_difference": -0.115, "mean_absolute_difference_as_percent_of_the_mean_size": 8.2, "mean_absolute_difference_in_changes_between_members_as_percent_of_their_mean_size": 13.5}, "rev-vdW-DF2 against r²SCAN+rVV10": {"on_each_member's_sign": {"agree": 2, "disagree": 0}, "on_each_pair's_order": {"agree": 1, "disagree": 0}, "mean_difference": 0.385, "mean_absolute_difference_as_percent_of_the_mean_size": 27.3, "mean_absolute_difference_in_changes_between_members_as_percent_of_their_mean_size": 28.8}, "ωB97M-V against r²SCAN+rVV10": {"on_each_member's_sign": {"agree": 2, "disagree": 0}, "on_each_pair's_order": {"agree": 1, "disagree": 0}, "mean_difference": 0.095, "mean_absolute_difference_as_percent_of_the_mean_size": 6.7, "mean_absolute_difference_in_changes_between_members_as_percent_of_their_mean_size": 9.6}, "RPBE against r²SCAN+rVV10": {"on_each_member's_sign": {"agree": 0, "disagree": 2}, "on_each_pair's_order": {"agree": 0, "disagree": 0, "too_close_to_tell": 1}, "mean_difference": 1.55, "mean_absolute_difference_as_percent_of_the_mean_size": 110.3, "mean_absolute_difference_in_changes_between_members_as_percent_of_their_mean_size": 98.1}}}, {"quantity": "the reaction energy, in eV", "methods_and_checks": ["A model of a step in thermal atomic layer etching. Materials and reagents are varied systematically, so this pair needn't be a known or workable etch. A star marks what is bound to the surface. Each gas is the one written molecule, though some would condense or form dimers, as those of Al and Ga do strongly. Plane-wave PAW DFT on slabs in the DFT code, with no zero-point terms. A learned potential proposed the structures, r²SCAN+rVV10 converged them, and any other method is a single point on those. This sort missed our check against the temperatures at which chlorosilanes begin to exchange Cl for F on fluoride powders, which tests only an order. Over 14 cases, the path's highest point over the free reagent in r²SCAN+rVV10 put 16 of 22 like pairs (73%) in the measured order, where the mark was 75% and chance gives 50%. No other reagent or sort of surface was tested. Si(CH₃)₄, which doesn't react, lay above SiCl₄ on 5 of the 5 fluorides that have both values, where the mark was 5 of 6. No single step's measured barrier was found. RPBE has no dispersion term, so can put a state that dispersion binds, as it does a large adsorbed molecule, far too high. The methods' agreement is therefore also counted without it. A search with twice the effort and another seed led DFT to a highest saddle or a product over 0.1 eV lower in 8 of 28 repeated cases (by up to 1.19 eV), and to another sort of outcome in 3. On bare oxides alone, it found a lower one in 4 of 7. "], "members": [{"member": "CaF₂", "note": "F* + TiCl₄ → Cl* + TiFCl₃. Its own record lists a doubt.", "r²SCAN+rVV10": -0.4, "HSE06-D3(BJ)": -0.47, "rev-vdW-DF2": -0.32, "RPBE": -0.25, "ωB97M-V": -0.44}, {"member": "CdF₂", "note": "F* + TiCl₄ → Cl* + TiFCl₃. Its own record lists a doubt.", "r²SCAN+rVV10": -0.98, "HSE06-D3(BJ)": -1.05, "rev-vdW-DF2": -0.94, "RPBE": -0.77, "ωB97M-V": -1.0}], "agreement": {"margin": 0.03, "all methods but RPBE": {"on_each_member's_sign": {"agree": 2, "disagree": 0}, "on_each_pair's_order": {"agree": 1, "disagree": 0}}, "all methods": {"on_each_member's_sign": {"agree": 2, "disagree": 0}, "on_each_pair's_order": {"agree": 1, "disagree": 0}}, "HSE06-D3(BJ) against r²SCAN+rVV10": {"on_each_member's_sign": {"agree": 2, "disagree": 0}, "on_each_pair's_order": {"agree": 1, "disagree": 0}, "mean_difference": -0.07, "mean_absolute_difference_as_percent_of_the_mean_size": 10.1, "mean_absolute_difference_in_changes_between_members_as_percent_of_their_mean_size": 0.0}, "rev-vdW-DF2 against r²SCAN+rVV10": {"on_each_member's_sign": {"agree": 2, "disagree": 0}, "on_each_pair's_order": {"agree": 1, "disagree": 0}, "mean_difference": 0.06, "mean_absolute_difference_as_percent_of_the_mean_size": 8.7, "mean_absolute_difference_in_changes_between_members_as_percent_of_their_mean_size": 6.9}, "ωB97M-V against r²SCAN+rVV10": {"on_each_member's_sign": {"agree": 2, "disagree": 0}, "on_each_pair's_order": {"agree": 1, "disagree": 0}, "mean_difference": -0.03, "mean_absolute_difference_as_percent_of_the_mean_size": 4.3, "mean_absolute_difference_in_changes_between_members_as_percent_of_their_mean_size": 3.4}, "RPBE against r²SCAN+rVV10": {"on_each_member's_sign": {"agree": 2, "disagree": 0}, "on_each_pair's_order": {"agree": 1, "disagree": 0}, "mean_difference": 0.18, "mean_absolute_difference_as_percent_of_the_mean_size": 26.1, "mean_absolute_difference_in_changes_between_members_as_percent_of_their_mean_size": 10.3}}}]}